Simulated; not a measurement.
{"formula": "MnSb2S4", "space_group": "C2/m", "property": "magnetocrystalline anisotropy and orbital moments", "method": {"name": "r²SCAN with spin–orbit coupling, in the projected form, by second variation", "program": "dft", "known_error": "On insulators with first-row d³ or high-spin d⁵ ions in our tests, it missed the measured anisotropy by up to 0.35 meV per magnetic atom. On eight of those in the DFT code, second variation missed by up to 0.13 meV, which was half of that crystal's measured value, and gave the wrong sign for one with a tiny anisotropy. r²SCAN has no unique form for spins that can tilt. On 60 random magnets with small cells, in the DFT code but with older PAW data and coarser k-meshes, the spin–orbit part in its multicollinear form, which we trust less, differed from the projected form's by a median of 21%, and had the other sign for 6. In the projected form, second variation came within 10% of self-consistent runs for 56 of the 58 of those that had both."}, "notes": ["These values belong to the calculated collinear order, which may well not be the real one, and another order would have others.", "The anisotropy is for 0 K, and includes the dipolar energy. We haven't tested the orbital moments against measurements.", "The remaining notes are on the crystal's structure and ground state.", "A crystal with this formula and space group has been made, but this one began from another, predicted structure, and needn't have the same arrangement of atoms.", "A non-collinear magnetic order, of which none was calculated, may be lower.", "Without a U, the gap in r²SCAN+rVV10 of a compound with moments on an open d shell can be several times too narrow.", "r²SCAN+rVV10 can choose the wrong magnetic order, or give one to a crystal that really has none."], "caution": "Some of these results are doubtful; see the notes after them.", "structure": {"cell": {"a": 12.422, "b": 3.788, "c": 7.92, "beta": 108.21}, "sites": [["Mn", "2a", 0, 0, 0], ["Sb", "4i", 0.2446, 0, 0.7578], ["S", "4i", 0.136, 0, 0.3152], ["S", "4i", 0.3776, 0, 0.0659]], "relaxed_in": "r²SCAN+rVV10", "starting_structure": "a guess, made by putting other elements into another crystal's structure, and relaxing or resizing it with learned potentials"}, "values": {"anisotropy_constant_MJ_per_m3": 0.15, "anisotropy_energy_meV_per_magnetic_atom": 0.16, "easy_axis": "[0.31 0.08 1]", "hard_axis": "[0 1 −0.02]", "direction_is_clear_of_the_known_error": false, "orbital_moments_μB": {"spins along [0.31 0.08 1]": {"Mn": 0.006}, "spins along [1 −0.07 −0.33]": {"Mn": 0.005}}}, "ground_state": {"method": "r²SCAN+rVV10", "program": "dft", "energy_above_hull_meV_per_atom": 13, "magnetic_order": "antiferromagnetic"}, "notes_on_the_results": {"notes": ["In the calculated order, spins are opposed in all of the Mn–Mn pairs at 3.79 Å. The real crystal's pattern can be another.", "Spin–orbit coupling is added to the collinear state by second variation. In r²SCAN the spin moments within atomic spheres are Mn ±4.30 μB. Without spin–orbit coupling, and on a rough k-mesh, the gap is about 1.3 eV.", "The easiest direction comes out as [0.31 0.08 1]. Spins along [1 −0.07 −0.33] cost 0.163 meV per magnetic atom more, and along [0 1 −0.02], the hardest, 0.218. The barrier between the first two is K = 0.148 MJ/m³. In our tests on insulators semilocal functionals have missed by as much as this K, so which direction is easiest is in some doubt. The order has less symmetry than the crystal, and this is for the domain whose spins are reversed by the shortest step along [110] and kept by that along [1 −1 0].", "In meV per magnetic atom, the energy along [1 −0.07 −0.33] less that along [0.31 0.08 1] is made of +0.160 from spin–orbit coupling in second variation and +0.003 from the dipolar fields between the atoms (without a sample's shape). Half the change in each element's spin–orbit energy is Mn +0.082, Sb +0.068, S +0.013. That splits what two elements cause together equally between them, and would add up to the first part if second order were exact.", "Orbital moments are means over a site's atoms, projected on orthogonalised (Löwdin) atomic orbitals, in second variation, and positive where parallel to the atom's spin.", "The dipolar part is summed over the spin density of the run without spin–orbit coupling. It leaves out each atom's field on itself, taking an atom to be all the points that lie nearest to it.", "In its projected form, r²SCAN sees the spin density only along the direction that is being tested, so a tilt of the spins away from that direction has no exchange field.", "The finest k-mesh has 384 points, with a smearing of 0.05 eV. The directions are compared by their free energies at that smearing. The PAW data and the cutoff, of 528 eV, are the defaults of the DFT code.", "The remaining notes are on the crystal's structure and ground state.", "Another structure of this formula, a measured one (COD 9011491) in space group Pnma, lies 11 meV per atom below the crystal."]}, "run_times": {"this_property": ["r²SCAN single point (14 atoms, 48 k-points, spin-polarised): 21 s on 4 vCPUs (Intel Xeon).", "NumPy and SciPy, dipolar sum over the spin density: 10 s on 4 vCPUs (Intel Xeon).", "r²SCAN single point with force-theorem magnetic anisotropy, continued from the converged state, 2 runs (14 atoms, 48 k-points, spin-polarised): 58 s and 5.3 min (384-point k-mesh for the non-self-consistent bands) on 4 vCPUs (Intel Xeon).", "Together these used 27 vCPU-minutes."]}}